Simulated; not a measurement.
{"formula": "Cs3Tl2NpCl9", "space_group": "P-3m1", "property": "refractive index and optical absorption", "method": {"name": "r²SCAN+rVV10 by independent particles, moved to HSE06's gap, without excitons, local fields, phonons or spin–orbit coupling", "program": "dft", "known_error": "We have no test on magnets, and in our tests on 54 other crystals with direct gaps over 1.2 eV, it missed the refractive index measured below the gap by 3% on average."}, "notes": ["In a magnet one shift for all transitions is crude, and those within an ion's own shell, which colour many such crystals, are missing. With Tl and Np, spin–orbit coupling could lower the edge by anything from almost nothing to about 1.2 eV, and no value from this spectrum is corrected for that. If p, d or f levels of Tl and Np form a band edge, spin–orbit coupling mixes them, which can brighten a weak or forbidden transition, though not one that parity forbids. r²SCAN+rVV10 misplaces the f levels of Np, so the transitions from or to them are unreliable.", "Spin–orbit coupling, which is left out, splits a partly filled f shell, and may change the gap and this spectrum markedly.", "The onsets share the error of HSE06's gap. We have no test on such magnets, and in our tests on four magnetic dioxides of actinides HSE06 missed the measured gap by 0.3 eV on average.", "The remaining notes are on the crystal's structure and ground state.", "A partly filled 5f shell has several states in r²SCAN, and a calculation can end in one that is up to 0.1 eV per atom above the lowest, with another gap and another ranking of the magnetic orders.", "The ground state's moments on neptunium are the spins alone, without the orbital moments that spin–orbit coupling brings. The real moments on neptunium, and their order, may be quite different, or they may vanish.", "r²SCAN puts the filled 5f levels of neptunium too high and the empty ones too low, so the real gap may be much wider than r²SCAN's, as it was by 1.5 to 2 eV in our tests of three dioxides.", "r²SCAN+rVV10 can choose the wrong magnetic order, or give one to a crystal that really has none."], "caution": "Some of these results are doubtful; see the notes after them.", "structure": {"cell": {"a": 8.147, "c": 9.894}, "sites": [["Cs", "1a", 0, 0, 0], ["Cs", "2d", "1/3", "2/3", 0.2684], ["Tl", "2d", "1/3", "2/3", 0.8279], ["Np", "1b", 0, 0, 0.5], ["Cl", "3e", 0.5, 0, 0], ["Cl", "6i", 0.1483, 0.8517, 0.6559]], "relaxed_in": "r²SCAN+rVV10", "starting_structure": "a calculated one from the Alexandria database"}, "values": {"refractive_index_at_long_wavelengths": 1.84, "electronic_permittivity": 3.4, "refractive_index_at_589_nm": 1.88, "refractive_index_at_589_nm_by_polarisation": {"across c": 1.83, "along c": 1.97}, "birefringence_at_long_wavelengths": 0.015, "birefringence_at_589_nm": 0.147, "abbe_number": null, "onset_of_direct_absorption_at_1_per_μm_eV": 1.73, "onset_above_band_gap_eV": 0.08, "onset_of_direct_absorption_at_10_per_μm_eV": 4.25, "direct_absorption_at_589_nm_per_μm": 7.9, "efficiency_of_an_ideal_solar_cell_0.5_μm_thick_by_direct_absorption_percent": 25.5}, "ground_state": {"method": "r²SCAN+rVV10", "program": "dft", "energy_above_hull_meV_per_atom": 82, "magnetic_order": "antiferromagnetic"}, "notes_on_the_results": {"notes": ["Every transition is moved up by 0.73 eV, which makes the least direct gap 1.69 eV, as in HSE06. The band gap in HSE06 is 1.64 eV, and without phonons nothing is absorbed between the two.", "The transition across r²SCAN+rVV10's least direct gap is forbidden or nearly so: its Kane energy 2|p|²/m is under 0.01 eV. The first transition at that point whose mean Kane energy is 1 eV or more lies 2.49 eV higher.", "The polarisations' onsets lie close together: their spread, from where one reaches 1 per μm to where all do, is 0.03 eV.", "Up to 9 eV, the mean ε₂, smoothed by 0.1 eV, has 6 peaks, of which the lowest in energy and the most prominent are 1.4 at 2.0 eV, 0.88 at 2.9 eV, 2.5 at 5.4 eV and 4.1 at 7.7 eV.", "Light of 589 nm lies above the direct gap, so the index there is the real part of a complex one, which we haven't tested and which can change fast with the wavelength. The mean index doesn't rise from 656 nm to 486, where it is 2.08 and 1.79, so it has no Abbe number.", "Sunlight (AM1.5G) offers 24.3 mA/cm² above the band gap of 1.64 eV, of which a film 500 nm thick on a mirror, with no reflection at its front, absorbs 20.6. With only the radiative loss of a perfect absorber with that gap, a film's efficiency would be 25.5%.", "The order of its spins splits polarisations that the given structure makes alike, so the spread of the onsets is unsure, and the birefringence may owe something to that order.", "The remaining notes are on the crystal's structure and ground state.", "The ground state's band edges weren't searched for again with spin–orbit coupling, so its gap with that may be too wide."]}, "run_times": {"this_property": ["HSE06 single point with band energies, 2 runs (30 atoms, 4 k-points, bands at 6 k-points, spin-polarised): 15 to 19 min each on 32 vCPUs (Intel Xeon).", "PBEsol+U single point, 2 runs (30 atoms, 4 k-points, spin-polarised): 45 s to 1.7 min each on 4 vCPUs (Intel Xeon).", "PBEsol+U search for the lowest filling of the orbitals (30 atoms, 4 k-points, spin-polarised, light settings): 13 min on 4 vCPUs (Intel Xeon).", "r²SCAN+rVV10 single point with independent-particle optics, 2 runs (30 atoms, 72 k-points, spin-polarised): 4.7 min (1 k-point for the optics, 76 empty bands) and 3.9 h (214 empty bands, k·p interpolation between the k-points) on 16 vCPUs (Intel Xeon).", "Together these used 82 vCPU-hours."]}}